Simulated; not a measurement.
{"formula": "Ba4AsPO", "space_group": "Cmcm", "property": "phonon spectrum", "method": {"name": "harmonic phonons by finite displacements in r²SCAN+rVV10", "program": "Our DFT code for the forces and phonopy 4.13 for the interpolation, with our own scripts for the force constants and sums", "known_error": "In our tests of r²SCAN, 11 of 136 crystals with a measured structure had an imaginary mode, and in 7 crystals whose lowest mode was at 20i to 73i cm⁻¹, VASP's lay within 9 cm⁻¹ of it."}, "notes": ["The force constants are from frozen waves at 6 distinct wavevectors, on a superlattice that is at least 14 Å across.", "The LO–TO splitting is from Born charges and ε∞ found by perturbation theory in our DFT code with r²SCAN.", "The zone's boundary is listed only where a wave doubles the cell.", "The dispersion's lines are in the reciprocal axes of the conventional cell, and run from Γ up to the wave that doubles the primitive cell. A point with * is interpolated, which is least sure for the lowest branches, and can make a real mode imaginary. At ζ = 0 the longitudinal modes have their shift for that direction.", "A negative frequency is an imaginary one.", "Wavevectors q are in the reciprocal axes of the conventional cell. After ≡ comes the shortest equivalent one."], "caution": "Some of these results are doubtful; see the notes after them.", "structure": {"cell": {"a": 7.232, "b": 17.072, "c": 7.236}, "sites": [["Ba", "4c", 0, 0.0708, 0.25], ["Ba", "4c", 0, 0.4232, 0.25], ["Ba", "8d", 0.25, 0.25, 0], ["As", "4c", 0, 0.6135, 0.25], ["P", "4c", 0, 0.8847, 0.25], ["O", "4c", 0, 0.2551, 0.25]], "relaxed_in": "r²SCAN+rVV10", "starting_structure": "a calculated one from the Alexandria database"}, "values": {"has_imaginary_modes": true, "most_imaginary_frequency_cm-1": -81, "most_imaginary_at": "Γ", "highest_frequency_cm-1": 411, "optical_frequencies_at_gamma_cm-1": [-81, -33, -21, 15, 25, 32, 35, 36, 59, 61, 63, 68, 72, 78, 78, 82, 85, 86, 89, 91, 97, 100, 101, 111, 112, 112, 120, 126, 136, 139, 142, 156, 184, 197, 217, 265, 265, 410, 411], "frequencies_at_zone_boundary_cm-1": {"q = (1/2, 1/2, 1/2)": [-58, -58, 27, 27, 38, 38, 46, 46, 48, 48, 59, 59, 61, 61, 68, 68, 89, 89, 92, 92, 95, 95, 99, 99, 103, 103, 107, 107, 132, 132, 139, 139, 152, 152, 176, 176, 207, 207, 282, 282, 407, 407], "q = (0, 0, 1/2)": [-53, -53, 19, 19, 34, 34, 34, 34, 39, 39, 51, 51, 58, 58, 75, 75, 82, 82, 86, 86, 92, 92, 104, 104, 105, 105, 115, 115, 130, 130, 144, 144, 154, 154, 160, 160, 206, 206, 344, 344, 372, 372], "q = (1/2, 1/2, 0)": [-45, -41, -21, 15, 28, 31, 34, 37, 48, 48, 51, 52, 65, 67, 69, 73, 82, 83, 86, 91, 92, 96, 101, 104, 105, 106, 111, 122, 124, 130, 131, 132, 146, 150, 165, 180, 204, 211, 344, 345, 369, 370], "q = (1, 0, 0) ≡ (0, 1, 0)": [-33, -31, -21, 19, 22, 25, 30, 31, 36, 41, 52, 53, 60, 68, 70, 73, 79, 80, 82, 82, 85, 86, 86, 91, 100, 103, 106, 111, 116, 118, 122, 131, 141, 151, 159, 187, 227, 237, 265, 265, 410, 410], "q = (1, 0, 1/2) ≡ (0, 1, 1/2)": [-30, -30, -21, -21, 29, 29, 36, 36, 46, 46, 61, 61, 65, 65, 74, 74, 85, 85, 86, 86, 92, 92, 102, 102, 104, 104, 109, 109, 131, 131, 137, 137, 144, 144, 159, 159, 216, 216, 345, 345, 368, 368]}, "dispersion_cm-1": {"(ζ, 0, 0)": {"ζ = 0": [-81, -33, -21, 0, 0, 0, 22, 25, 35, 36, 38, 59, 61, 63, 68, 72, 78, 82, 84, 86, 89, 91, 97, 97, 101, 111, 112, 112, 114, 120, 136, 139, 142, 156, 165, 184, 197, 217, 265, 311, 410, 411], "ζ = 1/2*": [-46, -39, -23, 28, 29, 30, 34, 38, 38, 46, 53, 59, 62, 62, 74, 77, 82, 85, 86, 86, 90, 91, 102, 103, 106, 106, 113, 114, 124, 130, 132, 139, 146, 150, 167, 177, 204, 212, 344, 345, 368, 372], "ζ = 1": [-33, -31, -21, 19, 22, 25, 30, 31, 36, 41, 52, 53, 60, 68, 70, 73, 79, 80, 82, 82, 85, 86, 86, 91, 100, 103, 106, 111, 116, 118, 122, 131, 141, 151, 159, 187, 227, 237, 265, 265, 410, 410]}, "(0, ζ, 0)": {"ζ = 0": [-33, -21, 0, 0, 0, 15, 25, 32, 35, 36, 53, 59, 61, 63, 68, 72, 77, 82, 83, 85, 86, 89, 91, 97, 100, 101, 111, 112, 116, 126, 136, 139, 140, 152, 156, 186, 217, 239, 265, 265, 410, 411], "ζ = 1/2*": [-25, -22, -21, 17, 18, 27, 29, 32, 36, 39, 53, 54, 58, 59, 64, 77, 77, 81, 83, 84, 86, 88, 91, 96, 100, 102, 110, 115, 117, 121, 122, 136, 139, 144, 165, 187, 222, 239, 265, 265, 410, 410], "ζ = 1": [-33, -31, -21, 19, 22, 25, 30, 31, 36, 41, 52, 53, 60, 68, 70, 73, 79, 80, 82, 82, 85, 86, 86, 91, 100, 103, 106, 111, 116, 118, 122, 131, 141, 151, 159, 187, 227, 237, 265, 265, 410, 410]}, "(0, 0, ζ)": {"ζ = 0": [-81, -31, -21, 0, 0, 0, 15, 32, 35, 36, 36, 59, 61, 63, 68, 75, 77, 78, 85, 86, 89, 91, 96, 97, 100, 107, 112, 112, 120, 126, 136, 139, 142, 156, 160, 184, 197, 217, 265, 311, 410, 411], "ζ = 1/4*": [-78, -18, 8, 17, 23, 27, 34, 36, 36, 37, 42, 52, 55, 64, 66, 75, 79, 82, 84, 86, 94, 96, 97, 98, 106, 110, 112, 114, 123, 127, 134, 143, 149, 154, 161, 176, 199, 213, 289, 332, 392, 401], "ζ = 1/2": [-53, -53, 19, 19, 34, 34, 34, 34, 39, 39, 51, 51, 58, 58, 75, 75, 82, 82, 86, 86, 92, 92, 104, 104, 105, 105, 115, 115, 130, 130, 144, 144, 154, 154, 160, 160, 206, 206, 344, 344, 372, 372]}}, "density_of_states": {"bin_width_cm-1": 25, "percent_of_modes": [4, 14, 14, 17, 13, 11, 5, 2, 5, 0, 0, 2, 1, 1, 1, 2, 2], "percent_imaginary": 5.8}, "mean_frequency_cm-1": null, "zero_point_energy_meV_per_atom": null, "vibrational_entropy_J_per_K_mol_atoms": null, "isochoric_heat_capacity_J_per_K_mol_atoms": null}, "ground_state": {"method": "r²SCAN+rVV10", "program": "our DFT code", "energy_above_hull_meV_per_atom": 8, "magnetic_order": "none"}, "notes_on_the_results": {"notes": ["There are imaginary modes at 6 of the 6 wavevectors that were calculated. The lowest calculated mode is 81i cm⁻¹ at Γ. It has 78% of its kinetic energy on O and 19% on Ba, and moves the atoms mostly along b. O moves furthest. So the crystal would distort at 0 K, unless zero-point motion prevents it. Heat can make such a structure stable, which harmonic phonons can't show.", "The optical frequencies at Γ are without the shift of the longitudinal modes, which takes none above the highest.", "The sums over the modes don't count as values, since they need every mode to be real. With every imaginary mode, which is 5.8% of all, taken as a real one of the same size, the sums over the zone give a mean frequency of 116 cm⁻¹, a zero-point energy of 21.6 meV per atom, and at 298 K an entropy of 46.9 and a heat capacity of 24.0 J/(K·mol of atoms). The lowest gap in the spectrum runs from 187 to 197 cm⁻¹.", "The remaining notes are on the crystal's structure and ground state.", "At its size, the gap in r²SCAN+rVV10 is typically 20 to 40% too narrow, by our tests, and can be under half the real one."]}, "run_times": {"this_property": ["Our DFT code, r²SCAN+rVV10 single point (14 atoms, 96 k-points): 27 s on 4 vCPUs (AMD EPYC).", "Our DFT code, r²SCAN+rVV10 single point, 62 runs: from 18 s (14 atoms, 96 k-points) to 64 s (28 atoms, 48 k-points) on 16 vCPUs (AMD EPYC), summing to 40 min.", "Our DFT code, r²SCAN DFPT permittivity and Born charges with their ground state (14 atoms, 75 k-points, further k-points of its own for the field's response): 94 s on 16 vCPUs (AMD EPYC).", "phonopy, phonon spectrum and thermal properties from given force constants (14 atoms): 8 s on 4 vCPUs (Intel Xeon).", "phonopy, phonon density of states from given force constants (14 atoms): 4 s on 4 vCPUs (Intel Xeon).", "phonopy, phonon dispersion from given force constants (14 atoms): 1 s on 4 vCPUs (Intel Xeon).", "Together these used 11 vCPU-hours."]}}